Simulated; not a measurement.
{"formula": "Rb2Li2SiO4", "space_group": "P-1", "property": "doping limits", "method": {"name": "r²SCAN supercells of the charged native defects, at one k-point, corrected for their size, and set against HSE06's band edges", "program": "VASP 6.6.1, with our DFT code for the band edges and the permittivity, and pydefect 0.10.1 for the correction", "known_error": "Where two crystals' limits differed by 0.75 eV or more, the one with the lower value had reached the higher measured carrier density in 26 of 26 p-type pairs, mostly against three oxides, and 36 of 47 n-type ones, and in wide gaps the limits can be too hopeful by 0.7 eV or more."}, "notes": ["A limit is the Fermi level at which the first of these native defects costs nothing, and says nothing of whether a dopant dissolves or is shallow.", "The remaining notes are on the crystal's structure and ground state.", "The gap in r²SCAN is typically 20 to 30% too narrow, by our tests."], "caution": "Some of these results are doubtful; see the notes after them.", "structure": {"cell": {"a": 5.458, "b": 5.634, "c": 8.672, "alpha": 83.65, "beta": 74.92, "gamma": 85.94}, "sites": [["Rb", "2i", 0.025, 0.1521, 0.2651], ["Rb", "2i", 0.2911, 0.7256, 0.0205], ["Li", "2i", 0.1971, 0.593, 0.4197], ["Li", "2i", 0.4287, 0.1857, 0.4387], ["Si", "2i", 0.3535, 0.3137, 0.72], ["O", "2i", 0.1398, 0.3581, 0.6128], ["O", "2i", 0.2298, 0.2057, 0.9023], ["O", "2i", 0.4196, 0.8663, 0.3807], ["O", "2i", 0.4994, 0.5598, 0.7191]], "relaxed_in": "r²SCAN", "starting_structure": "a calculated one from the Materials Project"}, "values": {"host_band_gap_eV": 5.73, "p_type_limit_above_valence_band_eV": 0.79, "n_type_limit_below_conduction_band_eV": 1.25, "growth_for_these_limits": "the best for each doping", "are_only_lower_bounds": true}, "ground_state": {"method": "r²SCAN", "program": "our DFT code", "energy_above_hull_meV_per_atom": 0, "magnetic_order": "none"}, "notes_on_the_results": {"notes": ["The limits are from vacancies of Rb, Li, Si and O; the vacancy of a whole SiO₄ ion; interstitial Rb, Li, Si and O; the antisites O on Rb, O on Li, O on Si, Rb on O, Li on O, Si on O, Si on Li and Li on Si. Of the sites of O, only three were calculated. Net charges are in brackets, with any spin. With its electrons paired, each is taken at its usual charges, or, if it has none, at growing charges of both signs, up to one that is too great for it, and beyond 4 only as far as its ions' full charges lead. Unpaired electrons are tried where one of those states has a level for them. A listed state needn't be the defect's stable one anywhere in the gap, and at a high charge may include carriers that the host traps beside it. No molecular ion was calculated as an interstitial. The supercell has 72 atoms, and its images lie 10.3 Å apart. There, at one mean-value k-point, away from Γ, VASP relaxed 158 defect structures with PBEsol, and then, with r²SCAN, each defect's best at each charge that it held. A relaxation stops, often at its first step in the second functional, once it is predicted to gain under 4 meV more in the first or 8 meV in the second, and that gain is counted. One that runs out of steps may have up to 50 meV left. The size correction (after Kumagai and Oba) uses a static permittivity of 7.0 to 9.9 by axis.", "Aligned by the mean electrostatic potential, HSE06's valence-band top lies 0.81 eV below r²SCAN's, and its conduction-band bottom 0.14 eV above r²SCAN's, whose gap is 4.78 eV with the supercell's settings. The chemical potentials are bounded by the crystal's competing phases, calculated in our DFT code with r²SCAN at 0 K, and by O₂ at 1000 K and 1 bar, with free energies from CODATA and the NIST-JANAF tables. Any lower form of its own formula is ignored.", "p-type limit: 0.79 eV, counted from the valence-band top into the gap. With the Fermi level there, interstitial Li (+) costs nothing. This is in the growth that favours p-type doping most, with chemical potentials, counted from the elements at 0 K, of −1.86 eV for Rb, −2.73 eV for Li, −7.97 eV for Si and −1.10 eV for O, in equilibrium with O₂ gas at 1000 K and 1 bar, solid Rb₂SiO₃ from the Materials Project and solid Rb₆Si₂O₇ from the Materials Project.", "In that growth, with the Fermi level at the valence-band top, the formation energies, in the order in which the donors would pin it, are −0.79 eV for interstitial Li (+), −0.41 eV for the O vacancy (2+), 0.00 eV for Li on O (3+), 0.16 eV for Si on Li (3+), 0.62 eV for Rb on O (3+), 1.09 eV for the SiO₄ vacancy (4+), 2.08 eV for the SiO₄ vacancy (3+, spin 1/2), 0.78 eV for interstitial Rb (+), 2.69 eV for Li on O (2+, spin 1/2), 2.71 eV for Rb on O (2+, spin 1/2), 2.81 eV for Si on Li (2+, spin 1/2), 8.22 eV for Si on O (3+, spin 1/2), 3.25 eV for O on Li (+), 3.37 eV for the O vacancy (+, spin 1/2), 4.84 eV for Li on O (+), 10.48 eV for Si on O (2+), 5.41 eV for Rb on O (+) and 13.77 eV for Si on O (+, spin 1/2). For interstitial Si (4+), a lower form of Si on O (2+), Si on O (4+) and Si on O (6+) there is only a rough estimate from PBEsol, by which each would pin the Fermi level later. Interstitial Li (+) has 3 O at 1.86 to 1.94 Å.", "n-type limit: 1.25 eV, counted from the conduction-band bottom into the gap. With the Fermi level there, the Rb vacancy (−) costs nothing. This is in the growth that favours n-type doping most, with chemical potentials, counted from the elements at 0 K, of 0.00 eV for Rb, −0.73 eV for Li, −0.25 eV for Si and −4.96 eV for O, in equilibrium with elemental Rb, solid RbLi₇Si₂O₈ from the Materials Project and solid RbSi from the Materials Project.", "In that growth, with the Fermi level at the conduction-band bottom, the formation energies, in the order in which the acceptors would pin it, are −1.25 eV for the Rb vacancy (−), −0.81 eV for the Li vacancy (−), −0.69 eV for O on Rb (3−), 1.34 eV for O on Li (3−), 2.18 eV for Li on Si (3−), 1.53 eV for O on Rb (2−, spin 1/2), 1.65 eV for interstitial O (2−), 4.49 eV for the Si vacancy (4−), 2.38 eV for Si on O (2−), 3.29 eV for O on Li (2−, spin 1/2), 5.45 eV for the Si vacancy (3−, spin 1/2), 3.81 eV for Li on Si (2−, spin 1/2), 6.65 eV for Li on O (3−), 8.99 eV for O on Si (4−), 2.47 eV for Si on O (−, spin 1/2), 5.19 eV for Li on O (2−, spin 1/2), 9.81 eV for O on Si (3−, spin 1/2), 3.60 eV for interstitial O (−, spin 1/2), 4.52 eV for Li on O (−), 4.58 eV for O on Rb (−), 5.02 eV for O on Li (−), 11.62 eV for O on Si (2−), 6.86 eV for Rb on O (−) and 14.10 eV for O on Si (−, spin 1/2). Where a defect costs more at a greater charge, by these energies it never takes that charge with the Fermi level in the gap. For a lower form of O on Li (3−) and O on Si (6−) there is only a rough estimate from PBEsol, by which each would pin the Fermi level later. Around the Rb vacancy (−), its 8 nearest O (at first 2.92 to 3.38 Å away) move about 0.1 Å outwards, its 6 nearest Li (at first 3.00 to 3.55 Å away) move about 0.1 Å inwards, its 2 nearest Rb (at first 3.37 Å away) move about 0.3 Å inwards, and its 2 nearest Si (at first 3.42 to 3.52 Å away) move about 0.05 Å outwards.", "HSE06 often falls short in a gap this wide. DD-RSH-CAM, a hybrid whose exact exchange follows the crystal's screening in r²SCAN, puts the band edges 8.2 eV apart, by our DFT code and without spin–orbit coupling. In oxides that is often 0.5 eV or more too wide. With its edges in place of HSE06's, the same defects would give a p-type limit of 2.57 eV and an n-type limit of 1.98 eV. That can't be trusted across so large a difference, but the limits from HSE06 are probably too hopeful.", "Interstitial Rb (2+), O on Rb (+), O on Li (3+), O on Li (2+), O on Si (4+) and O on Si (3+) are left out, since each doesn't hold that charge here, and takes electrons from the valence band or from distant atoms. Rb on O (3−), Rb on O (2−), Si on O (4−) and Si on O (3−) are left out, since each doesn't hold that charge here, and gives electrons to the conduction band or to distant atoms. O on Si (2+) is left out, since it gave no energy, so a limit may in truth lie deeper in the gap. Whether a defect holds a charge was tested only in PBEsol or r²SCAN, so a state that is left out might be held with the Fermi level between r²SCAN's band edge and HSE06's. The p-type limit lies beyond r²SCAN's own band edge, so such a state could pin the Fermi level sooner. One of the runs for O on Rb (3−) gave no usable energy, so a cheaper form may have been missed. A hole or an electron in a wide orbital that is made of a band's own states is taken to move with that band's edge from r²SCAN to HSE06. The formation energies above include that change, which is 0.28 eV for Rb on O (−), 0.28 eV for Li on O (3−) and 0.14 eV for Li on O (2−, spin 1/2).", "A self-trapped hole in the perfect crystal, which isn't counted here, costs nothing with the Fermi level 0.89 eV above the valence-band top, so by this method it pins the Fermi level there first."]}, "run_times": {"this_property": ["Our DFT code, r²SCAN single point (18 atoms, 36 k-points): 9 s on 4 vCPUs (Intel Xeon).", "Our DFT code, HSE06 single point with band energies (18 atoms, 24 k-points, bands at 1 k-point): 49 s on 16 vCPUs (AMD EPYC).", "Our DFT code, r²SCAN single point with band energies (18 atoms, 84 k-points, bands at 4 k-points): 8 s on 16 vCPUs (Intel Xeon).", "Our DFT code, r²SCAN DFPT Γ-point phonons, permittivity and Born charges with their ground state (18 atoms, 36 k-points, further k-points of its own for the field's response): 1.7 min on 4 vCPUs (Intel Xeon 6975P-C).", "pydefect, finite-size charge corrections, 198 runs: 2 to 4 s each on 4 vCPUs, summing to 8.1 min.", "Our DFT code, r²SCAN DFPT permittivity and Born charges with their ground state (18 atoms, 36 k-points, further k-points of its own for the field's response): 27 s on 16 vCPUs (Intel Xeon).", "Our DFT code, RPA@r²SCAN dielectric matrix at one q-point with its ground state (18 atoms, 2 k-points, 1,067 empty bands, 150 eV screening cutoff): 38 s on 16 vCPUs (Intel Xeon).", "Our DFT code, DD-RSH-CAM single point (18 atoms, 24 k-points): 96 s on 16 vCPUs (Intel Xeon).", "Our DFT code, DD-RSH-CAM's screened stand-in single point with band energies (18 atoms, 24 k-points, bands at 1 k-point): 78 s on 16 vCPUs (Intel Xeon).", "Its runs, timed or not, include those on the perfect crystal, and any on an element, but not those behind its hull of competing phases."]}}